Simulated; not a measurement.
{"material": "amorphous Al₀.₆P₀.₄O₁.₁₆N₀.₅ on GaN", "family": "amorphous insulators on GaN and silicon carbide", "design": {"channel": "GaN", "host": "Al", "guest": "P", "share": 0.4, "nitrogen": 0.3}, "what": "one cell of amorphous Al₀.₆P₀.₄O₁.₁₆N₀.₅", "formula": "Al27N23O51P18", "method": "Quenched from the melt with the learned potential PET-MAD, which also gave the vibrations, and relaxed with its cell in r²SCAN (our DFT code). The gap with vibrations is from one snapshot, so its difference from the gap at rest is noisy. A gap is at Γ. It passes over one filled level for every 20 anions, and up to as many empty ones that are spread over fewer than ten atoms. The optical permittivity is from r²SCAN in VASP.", "check_against_measurements": {"summary": "Barriers for holes were compared with 18 photoemission values from three groups, mostly of simple oxides on GaN. A change of insulator within one group's values was 0.63 eV off, against 1.03 eV for predicting no change, but among the metal oxides alone it was hardly better than predicting no change. Barriers for electrons failed the same check (1.6 eV off, no better than no change), and oxynitrides, the interface's own dipole and the other properties are unchecked.", "properties": {"barrier for holes": {"bar": "missed, with an error in a change of 0.63 eV, where 0.5 was allowed and predicting no change gives 1.03", "least_change_taken_as_resolved": "0.65 eV"}}, "failed": {"barrier for electrons": "an error in a change of 1.63 eV, against a bar of 0.50 and 1.60 for predicting no change"}}, "known_limit": "Against 12 measured cases on GaN and SiC, ten of this method's conduction edges were within about 0.8 eV, as often high as low. MgO's was about 3 eV too low, and that of an oxide of Al and Ti 1.5 eV too high. So a change in the barrier for electrons between insulators was no better than predicting none.", "caveats": ["By our own rule, a cell is partly crystallised if its cations' strongest Bragg peak is over half a perfect crystal's. Glassy ones have 0.15 to 0.4 of it, and some lie between.", "The hybrid's gaps of these glasses can miss those of real films by about 2 eV either way. Silica's is 9.9 eV against a measured 8.9 (Afanas'ev and Stesmans, 2000), and MgO's barriers on GaN are 2.3 eV for holes and 0.1 for electrons, against a measured 1.2 and 2.8 (Supardan and colleagues, 2019)."], "quench_ps": 13.8, "partly_crystallised": false, "density_g_cm3": 2.584, "optical_permittivity_zz": 2.73, "gap_ev": {"r2scan": 3.656, "hse06": 4.608, "dielectric_dependent_pbe0": 6.405, "dielectric_dependent_pbe0_with_vibrations": 6.046}, "cations": {"Al": {"anions_around": 4.259, "median_bond_angstrom": 1.821}, "P": {"anions_around": 3.889, "median_bond_angstrom": 1.551}}, "largest_force_left_ev_angstrom": 0.046, "structure_from_learned_potential": {"lattice_angstrom": [[11.58, 0.0, 0.0], [0.0, 11.58, 0.0], [0.0, 0.0, 11.58]], "sites_fractional": [["Al", 0.8161, 0.4553, 0.5061], ["N", 0.6059, 0.8567, 0.2197], ["Al", 0.6498, 0.9138, 0.5884], ["O", 0.3467, 0.0031, 0.4978], ["N", 0.3161, 0.6308, 0.3743], ["N", 0.2498, 0.8972, 0.672], ["O", 0.8177, 0.5764, 0.4164], ["Al", 0.492, 0.1381, 0.9598], ["O", 0.2879, 0.2864, 0.3215], ["Al", 0.4677, 0.0934, 0.4757], ["N", 0.2668, 0.447, 0.962], ["O", 0.3756, 0.8526, 0.847], ["N", 0.2059, 0.9867, 0.8767], ["N", 0.3415, 0.3797, 0.7346], ["P", 0.2328, 0.0504, 0.0062], ["N", 0.4892, 0.4861, 0.8757], ["O", 0.8042, 0.6589, 0.2181], ["N", 0.2257, 0.8214, 0.4542], ["O", 0.0028, 0.8507, 0.4173], ["O", 0.1355, 0.2465, 0.5012], ["O", 0.9708, 0.4221, 0.4785], ["O", 0.1291, 0.7725, 0.2629], ["O", 0.7886, 0.78, 0.394], ["O", 0.0793, 0.6476, 0.4404], ["O", 0.4397, 0.2701, 0.8963], ["Al", 0.7116, 0.2913, 0.3523], ["P", 0.9141, 0.5222, 0.7328], ["N", 0.7539, 0.3563, 0.1092], ["Al", 0.9944, 0.2887, 0.4091], ["Al", 0.6666, 0.9108, 0.0831], ["P", 0.0995, 0.7675, 0.3922], ["O", 0.0187, 0.5526, 0.6595], ["P", 0.3042, 0.9458, 0.7881], ["O", 0.3592, 0.0894, 0.014], ["O", 0.5487, 0.6988, 0.8761], ["O", 0.859, 0.6484, 0.765], ["Al", 0.5552, 0.514, 0.4196], ["P", 0.3422, 0.5469, 0.2615], ["O", 0.4283, 0.6276, 0.7073], ["O", 0.2289, 0.4567, 0.5299], ["O", 0.635, 0.5668, 0.733], ["Al", 0.5344, 0.054, 0.7289], ["Al", 0.6908, 0.4254, 0.7475], ["O", 0.7187, 0.1573, 0.4322], ["P", 0.2411, 0.9408, 0.5468], ["O", 0.8537, 0.8488, 0.8264], ["N", 0.8208, 0.4518, 0.6614], ["N", 0.191, 0.9813, 0.1121], ["P", 0.6204, 0.31, 0.1228], ["O", 0.9344, 0.4744, 0.8513], ["Al", 0.6971, 0.2197, 0.917], ["O", 0.9265, 0.1496, 0.1277], ["N", 0.6651, 0.3964, 0.4663], ["O", 0.9766, 0.0174, 0.949], ["Al", 0.1082, 0.8575, 0.1333], ["Al", 0.4134, 0.4874, 0.0247], ["Al", 0.8761, 0.8396, 0.5044], ["P", 0.237, 0.4375, 0.8263], ["Al", 0.0674, 0.132, 0.5767], ["Al", 0.535, 0.3467, 0.5611], ["N", 0.564, 0.3334, 0.7137], ["O", 0.0006, 0.8025, 0.0528], ["P", 0.5224, 0.5976, 0.7953], ["Al", 0.5326, 0.6994, 0.2097], ["Al", 0.0838, 0.5162, 0.527], ["O", 0.1525, 0.1645, 0.9653], ["O", 0.8195, 0.5714, 0.0191], ["O", 0.581, 0.9073, 0.7303], ["O", 0.7461, 0.7885, 0.6375], ["N", 0.7967, 0.9752, 0.5358], ["O", 0.9508, 0.7966, 0.6336], ["N", 0.6091, 0.1953, 0.0457], ["N", 0.4318, 0.2511, 0.4775], ["O", 0.2217, 0.546, 0.7496], ["N", 0.2261, 0.4803, 0.2391], ["O", 0.8621, 0.302, 0.3152], ["N", 0.6144, 0.6366, 0.3415], ["O", 0.438, 0.4586, 0.3222], ["O", 0.562, 0.9311, 0.9784], ["Al", 0.3385, 0.5149, 0.6404], ["N", 0.5897, 0.2773, 0.2581], ["P", 0.7492, 0.664, 0.3463], ["P", 0.8199, 0.0958, 0.4857], ["P", 0.1972, 0.3485, 0.2368], ["O", 0.209, 0.2894, 0.1228], ["O", 0.7605, 0.776, 0.0369], ["P", 0.852, 0.7737, 0.7192], ["P", 0.751, 0.6536, 0.0901], ["O", 0.5696, 0.0619, 0.5833], ["O", 0.1316, 0.3543, 0.8317], ["O", 0.6233, 0.6322, 0.1025], ["O", 0.0765, 0.3194, 0.2838], ["O", 0.4641, 0.485, 0.541], ["O", 0.5857, 0.8685, 0.4546], ["N", 0.9368, 0.1578, 0.4876], ["O", 0.7362, 0.3637, 0.8774], ["O", 0.5191, 0.3971, 0.0934], ["Al", 0.4491, 0.3021, 0.3211], ["Al", 0.8473, 0.4231, 0.9767], ["O", 0.9819, 0.3629, 0.0464], ["N", 0.4243, 0.8232, 0.3147], ["P", 0.8805, 0.0846, 0.0217], ["N", 0.8008, 0.9812, 0.053], ["Al", 0.2717, 0.311, 0.4847], ["O", 0.5147, 0.0337, 0.3404], ["Al", 0.8879, 0.8652, 0.9798], ["Al", 0.5255, 0.8461, 0.8616], ["P", 0.3313, 0.7609, 0.384], ["Al", 0.1375, 0.3325, 0.9901], ["N", 0.4044, 0.6066, 0.1556], ["O", 0.8395, 0.173, 0.9311], ["O", 0.6021, 0.1249, 0.8394], ["O", 0.1337, 0.0093, 0.5174], ["Al", 0.8939, 0.2974, 0.1608], ["P", 0.4608, 0.3609, 0.8045], ["O", 0.0448, 0.1247, 0.7193], ["P", 0.5426, 0.9036, 0.3325], ["Al", 0.0796, 0.0816, 0.8525], ["O", 0.3872, 0.052, 0.7634]]}, "structure_after_r2scan": {"lattice_angstrom": [[11.41, -0.07, 0.094], [-0.07, 11.887, -0.084], [0.094, -0.084, 11.488]], "sites_fractional": [["Al", 0.8183, 0.4568, 0.5036], ["N", 0.6087, 0.8476, 0.2233], ["Al", 0.6482, 0.9135, 0.588], ["O", 0.3441, 0.0007, 0.4978], ["N", 0.3176, 0.6278, 0.3808], ["N", 0.2408, 0.8977, 0.6716], ["O", 0.8212, 0.5748, 0.4152], ["Al", 0.4858, 0.1569, 0.9587], ["O", 0.2882, 0.2866, 0.3229], ["Al", 0.467, 0.0909, 0.4755], ["N", 0.2646, 0.4473, 0.9636], ["O", 0.3713, 0.8532, 0.8433], ["N", 0.2028, 0.9877, 0.88], ["N", 0.3403, 0.3812, 0.7328], ["P", 0.2305, 0.0538, 0.0085], ["N", 0.489, 0.4888, 0.8763], ["O", 0.8084, 0.6593, 0.2194], ["N", 0.2214, 0.8184, 0.4556], ["O", 0.9997, 0.8464, 0.4123], ["O", 0.1351, 0.2443, 0.5022], ["O", 0.9732, 0.4213, 0.4734], ["O", 0.1324, 0.7731, 0.2584], ["O", 0.787, 0.7741, 0.3991], ["O", 0.0769, 0.647, 0.4314], ["O", 0.4331, 0.2803, 0.8967], ["Al", 0.7109, 0.2886, 0.3539], ["P", 0.9184, 0.5311, 0.7293], ["N", 0.7565, 0.3636, 0.1092], ["Al", 0.994, 0.2868, 0.4092], ["Al", 0.6672, 0.9008, 0.085], ["P", 0.097, 0.7655, 0.3876], ["O", 0.0227, 0.5616, 0.6512], ["P", 0.2994, 0.9443, 0.7873], ["O", 0.3593, 0.0931, 0.0122], ["O", 0.544, 0.699, 0.8743], ["O", 0.8618, 0.6543, 0.7612], ["Al", 0.558, 0.5097, 0.421], ["P", 0.3424, 0.543, 0.2674], ["O", 0.4279, 0.6234, 0.7059], ["O", 0.2277, 0.4552, 0.5283], ["O", 0.6378, 0.5672, 0.7338], ["Al", 0.5331, 0.0499, 0.7314], ["Al", 0.6949, 0.4299, 0.7495], ["O", 0.7152, 0.1557, 0.4306], ["P", 0.2354, 0.9395, 0.5453], ["O", 0.8553, 0.8495, 0.8287], ["N", 0.8247, 0.4583, 0.66], ["N", 0.1896, 0.9895, 0.1179], ["P", 0.621, 0.3181, 0.1227], ["O", 0.9407, 0.487, 0.8487], ["Al", 0.6982, 0.224, 0.9115], ["O", 0.919, 0.1542, 0.1238], ["N", 0.6673, 0.3951, 0.4671], ["O", 0.9738, 0.0182, 0.949], ["Al", 0.1129, 0.8623, 0.1334], ["Al", 0.4124, 0.4888, 0.0274], ["Al", 0.874, 0.8405, 0.506], ["P", 0.2338, 0.4366, 0.8277], ["Al", 0.0664, 0.1296, 0.5741], ["Al", 0.5363, 0.3455, 0.5625], ["N", 0.5675, 0.3377, 0.7156], ["O", 0.0071, 0.8084, 0.0493], ["P", 0.5219, 0.5976, 0.7949], ["Al", 0.5347, 0.6948, 0.2137], ["Al", 0.0846, 0.5188, 0.5172], ["O", 0.1512, 0.1645, 0.9669], ["O", 0.8257, 0.5734, 0.0194], ["O", 0.5813, 0.9083, 0.732], ["O", 0.7498, 0.7935, 0.6372], ["N", 0.7949, 0.9758, 0.5292], ["O", 0.9563, 0.8035, 0.6328], ["N", 0.6073, 0.2087, 0.0416], ["N", 0.4324, 0.248, 0.4793], ["O", 0.2185, 0.5419, 0.7533], ["N", 0.2244, 0.4762, 0.2463], ["O", 0.8616, 0.2981, 0.3144], ["N", 0.6147, 0.631, 0.3439], ["O", 0.4376, 0.4569, 0.3245], ["O", 0.5643, 0.9163, 0.9813], ["Al", 0.3363, 0.5127, 0.6401], ["N", 0.5892, 0.2805, 0.2571], ["P", 0.7511, 0.6606, 0.3489], ["P", 0.8166, 0.0947, 0.4821], ["P", 0.1993, 0.3464, 0.2377], ["O", 0.218, 0.2917, 0.1212], ["O", 0.7686, 0.7744, 0.0401], ["P", 0.8563, 0.7774, 0.7194], ["P", 0.7566, 0.6551, 0.0908], ["O", 0.5681, 0.0583, 0.5842], ["O", 0.1305, 0.3508, 0.8326], ["O", 0.6266, 0.6328, 0.1017], ["O", 0.076, 0.3133, 0.2804], ["O", 0.4645, 0.4789, 0.5426], ["O", 0.5819, 0.8633, 0.4586], ["N", 0.934, 0.1587, 0.4876], ["O", 0.7453, 0.3639, 0.8749], ["O", 0.5191, 0.4022, 0.096], ["Al", 0.448, 0.303, 0.323], ["Al", 0.8533, 0.429, 0.9761], ["O", 0.9845, 0.3633, 0.0445], ["N", 0.4229, 0.8183, 0.3192], ["P", 0.8742, 0.0832, 0.0209], ["N", 0.7988, 0.9797, 0.0585], ["Al", 0.2716, 0.3105, 0.4893], ["O", 0.518, 0.0243, 0.3422], ["Al", 0.8923, 0.8695, 0.9816], ["Al", 0.5226, 0.8428, 0.8614], ["P", 0.3298, 0.7555, 0.389], ["Al", 0.1395, 0.3301, 0.991], ["N", 0.4046, 0.6024, 0.16], ["O", 0.834, 0.1637, 0.9257], ["O", 0.595, 0.1303, 0.8389], ["O", 0.1283, 0.0063, 0.5139], ["Al", 0.8938, 0.2988, 0.1588], ["P", 0.4601, 0.3665, 0.8039], ["O", 0.0459, 0.1216, 0.7185], ["P", 0.5425, 0.8969, 0.3354], ["Al", 0.079, 0.0817, 0.8525], ["O", 0.3832, 0.0475, 0.7601]]}, "run_times": ["r²SCAN and HSE06 on the channel's crystal in our DFT code (4 atoms): 11 s on 16 vCPUs (Intel Xeon).", "melt, quench and vibrations of the glass with PET-MAD, 6 runs (119 atoms): 1,850 to 2,402 s each on 4 vCPUs (AMD EPYC).", "r²SCAN relaxation of the glass in our DFT code, with no result: 1,349 s on 16 vCPUs (Intel Xeon).", "r²SCAN relaxation of the glass in our DFT code, 5 runs (119 atoms): 199 to 255 s each on 16 vCPUs (AMD EPYC, Intel Xeon).", "levels of the glass in our DFT code, once with HSE06 and twice with dielectric-dependent PBE0, 5 runs (119 atoms): 127 to 495 s each on 16 vCPUs (AMD EPYC, Intel Xeon).", "melt and quench of the insulator on the channel with PET-MAD, 10 runs (303 atoms): 681 to 2,543 s each on 16 vCPUs (AMD EPYC, Intel Xeon).", "r²SCAN relaxation of the stack in our DFT code, 10 runs (393 atoms): 301 to 726 s each on 16 vCPUs (AMD EPYC, Intel Xeon)."]}